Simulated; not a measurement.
{"formula": "SrCa2SnN", "space_group": "P4/mmm", "property": "Mössbauer parameters", "of": {"nucleus": "119Sn"}, "method": {"name": "r²SCAN+rVV10", "program": "dft", "known_error": "In our tests its isomer shifts missed 27 measured ones by 0.12 mm/s on average, and its splittings were typically a quarter off, and too large for tin(II)."}, "notes": ["The parameters are for atoms at rest. Velocities are for the γ ray of 23.87 keV. The splitting has the sign of eQVzz, for the excited level's tabulated quadrupole moment Q of −132 mb (Stone, IAEA, INDC(NDS)-0833, 2021).", "The hyperfine field rests on the calculated magnetic order, leaves out its orbital and dipolar parts, and isn't given as a value. At Sb in Pd₂MnSb it was 15% too large (Phys. Rev. C 13, OSTI 7362589).", "The isomer shift is against CaSnO₃ or SnO₂, from the density at the nucleus by a straight line that is fitted to the measured shifts of 27 sites. How well it ranks similar crystals hasn't been tested.", "Spin–orbit coupling is left out, which can move the gradients at and beside Sn. In our tests it moved some heavy elements' by next to nothing, and Bi's in Bi₂Se₃ by over half."], "caution": "Some of these results are doubtful; see the notes after them.", "structure": {"cell": {"a": 4.879, "c": 5.219}, "sites": [["Sr", "1a", 0, 0, 0], ["Ca", "2e", 0, 0.5, 0.5], ["Sn", "1c", 0.5, 0.5, 0], ["N", "1b", 0, 0, 0.5]], "relaxed_in": "r²SCAN+rVV10", "starting_structure": "a calculated one from the Alexandria database"}, "values": {"sites": {"Sn": {"isomer_shift_mm_per_s": 1.94, "quadrupole_splitting_mm_per_s": 0.51, "Vzz_1e21_V_per_m2": -6.11, "asymmetry": 0, "Vzz_axis": "along c", "contact_hyperfine_field_T": null}}}, "ground_state": {"method": "r²SCAN+rVV10", "program": "dft", "energy_above_hull_meV_per_atom": 27, "magnetic_order": "ferromagnetic", "kind_of_order_is_decided_in_this_method": false}, "notes_on_the_results": {"notes": ["The run for the nuclei lost most of the crystal's weak moments, so its values aren't those of the magnetic state.", "At Sn the calculation gives a contact hyperfine field of zero.", "By Löwdin's projections, Sn's valence shell holds 1.39 s and 3.27 p electrons, of which the p orbital along the axis of Vzz holds 1.18 electrons, and the two across it 1.04 each on average. These counts move charge from anions to cations, so they compare only between sites with like neighbours, and to about 0.03 electron. In our tests an imbalance of under 0.2 electron followed the gradient poorly. In a few test crystals an s electron was worth about +3.6 mm/s of shift, and a p electron −0.4.", "The remaining notes are on the crystal's structure and ground state.", "The magnetic order is undecided, since the lowest states are too close to rank with confidence. DFT often gives a metal weak moments that the real one lacks, so this one's may not be real."]}, "run_times": {"this_property": ["r²SCAN+rVV10 single point with electric field gradients, 2 runs (5 atoms, spin-polarised): 21 s (1,452 k-points) and 52 s (3,136 k-points) on 16 vCPUs (AMD EPYC).", "r²SCAN+rVV10 single point (5 atoms, 686 k-points, spin-polarised): 44 s on 4 vCPUs (AMD EPYC).", "Together these used 22 vCPU-minutes."]}}